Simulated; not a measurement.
{"formula": "YAuGa", "space_group": "Pnma", "property": "relaxed structure and formation energy", "method": {"name": "r²SCAN", "program": "our DFT code", "known_error": "On alloys and other crystals with few anions or none in our tests, it missed measured formation enthalpies by 0.05 eV per atom and volumes by 1.5% on average. Its competing phases and elements may have used any of our builds. Put on one zero, their energies agreed within 0.13 meV per atom in nine of ten, but about one magnetic run in fifty ended in another state."}, "notes": ["A learned potential took the relaxation's first steps, and DFT finished it. No distortion of lower symmetry was looked for, except any that an order of spins or orbitals brings, so the crystal may be unstable against one.", "The values with spin–orbit coupling rest on a further run, with no atom moved. All the others leave it out. In our tests on six compounds, our DFT code and VASP differed by 0.01 eV per atom on average in the coupling's effect on the formation energy.", "The hull is built from a list of measured and predicted phases of these elements, in the same method. Most of those were relaxed by a learned potential and then loosely by DFT, which in a few left the potential's cell as it was.", "In our tests the cohesive energies of 22 transition metals missed by 0.4 eV per atom on average, and a compound carries its elements' errors in proportion.", "The states at the Fermi level are averaged over about 0.1 eV.", "The formation energy is relative to hcp Y (ferromagnetic in r²SCAN, unlike the real metal; the moments lower that metal by about 40 meV per Y atom), fcc Au and α-Ga."], "values": {"formation_energy_eV_per_atom": -0.909, "energy_above_hull_meV_per_atom": 11, "cohesive_energy_eV_per_atom": 4.37, "band_gap_eV": 0.0, "states_at_fermi_level_per_eV_per_atom": 0.39, "unenhanced_sommerfeld_coefficient_mJ_per_K2_per_mol_of_atoms": 0.91, "density_g_per_cm3": 9.58, "volume_Å3_per_atom": 20.55, "magnetic_order": "none", "formation_energy_with_spin_orbit_eV_per_atom": -0.94, "band_gap_with_spin_orbit_eV": 0.0, "states_at_fermi_level_with_spin_orbit_per_eV_per_atom": 0.39, "dimensions_of_bonding": 3, "is_polar": false, "nearest_neighbours_Å": {"Au–Ga": 2.59, "Y–Ga": 3.07}, "neighbours": {"Y": "6 Ga (2 at 3.07, 2 at 3.18 and 2 at 3.26 Å), 6 Au at 3.08 to 3.24 Å and 2 Y at 3.61 Å", "Au": "4 Ga (2 at 2.59, 1 at 2.63 and 1 at 2.92 Å) and 6 Y at 3.08 to 3.24 Å", "Ga": "4 Au (2 at 2.59, 1 at 2.63 and 1 at 2.92 Å) and 6 Y (2 at 3.07, 2 at 3.18 and 2 at 3.26 Å)"}, "shortest_distances_of_other_pairs_Å": {"Ga–Ga": 3.83, "Au–Au": 3.99}, "lowest_mixture_of_other_formulas": [{"formula": "Y3Au2Ga4", "space_group": "C2/m", "share_of_atoms": 0.5, "formation_energy_eV_per_atom": -0.848, "structure_is_from": "Alexandria"}, {"formula": "Y3Au4Ga2", "space_group": "C2/m", "share_of_atoms": 0.5, "formation_energy_eV_per_atom": -0.89, "structure_is_from": "Alexandria"}], "energy_above_that_mixture_meV_per_atom": -40}, "structure": {"cell": {"a": 7.14, "b": 4.472, "c": 7.723}, "sites": [["Y", "4c", 0.002, 0.25, 0.2144], ["Au", "4c", 0.2873, 0.25, 0.9156], ["Ga", "4c", 0.1968, 0.25, 0.5854]], "relaxed_in": "r²SCAN", "before_relaxation": {"source": "a calculated one from the Open Quantum Materials Database", "space_group": "Pnma", "cell": {"a": 7.152, "b": 4.515, "c": 7.789}, "sites": [["Y", "4c", 0.002, 0.25, 0.2141], ["Au", "4c", 0.2872, 0.25, 0.9158], ["Ga", "4c", 0.1983, 0.25, 0.5856]]}}, "notes_on_the_results": {"notes": ["The crystal lies 11 meV per atom above another structure of this formula, one built by analogy with a form of CeAgGa, in space group Imm2. That structure has a formation energy of −0.921 eV per atom and 20.6 Å³ per atom, and is listed with 6 atoms in its primitive cell. On its own mesh of k-points, that structure's gap is zero in r²SCAN.", "The relaxed crystal is itself among the listed phases, one built by analogy with a form of YAuAl.", "No lower state came from starting with parallel or opposed spins."]}, "run_times": {"relaxation_and_ground_state": ["The learned potential PET-MAD, first guess at the structure, which DFT may not use (12 atoms): 14 s on 4 vCPUs (AMD EPYC).", "Our DFT code, r²SCAN single point, 7 runs (12 atoms): from 20 s (144 k-points, light settings) to 61 s (144 k-points, spin-polarised, light settings) on 4 vCPUs (Intel Xeon), summing to 4.8 min.", "Our DFT code, r²SCAN single point, 4 runs: from 13 s (12 atoms, 144 k-points, spin-polarised, light settings) to 58 s (24 atoms, 72 k-points, spin-polarised, light settings) on 16 vCPUs (Intel Xeon), summing to 2.3 min.", "Our DFT code, r²SCAN relaxation (12 atoms, 160 k-points, 5 steps): 13 s on 16 vCPUs (Intel Xeon).", "Our DFT code, r²SCAN single point with band energies (12 atoms, 200 k-points, bands at 176 k-points): 21 s on 16 vCPUs (Intel Xeon).", "Our DFT code, r²SCAN single point with density of states (12 atoms, 108 k-points, 864-point k-mesh for the density of states): 16 s on 16 vCPUs (Intel Xeon).", "Our DFT code, r²SCAN+SOC single point with density of states (12 atoms, 108 k-points, 864-point k-mesh for the density of states): 57 s on 16 vCPUs (Intel Xeon).", "Together these used 85 vCPU-minutes."]}}